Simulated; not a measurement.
{"material": "amorphous Ta₇₈Ge₂₂ oxide", "family": "optical oxide films and glasses", "design": {"base": "Ta", "second": "Ge", "second_percent": 22, "third": null, "third_percent": 0, "fourth": null, "fourth_percent": 0}, "nominal_atomic_percent": {"Ge": 6.49, "O": 70.5, "Ta": 23.01}, "method": "One cell of this glass, which learned potentials quenched from the melt and DFT then relaxed. One cell's values scatter about the glass's. Springs kept the hot anions from pairing. So fast a quench leaves more disorder than a real glass has, and the composition may really crystallise or unmix. VASP then calculated the cells in r²SCAN+rVV10 at one k-point, without spin. A cell counts as relaxed if no force is over 0.15 eV/Å. A learned potential proposes how the ions follow a strain or a field, and directions in which it slides are pinned. That can leave one cell's modulus a fifth too high. The moduli are Voigt's averages, an upper bound. Neighbours are counted within 1.32 times the cation's usual distance to its three nearest anions, and their means are over the cations. The mean bond length averages each kind of bond's median. The formation energy is from the elements' crystals and molecules, whose runs had their own cutoff and k-meshes, with no correction. The electrons' responses are plain r²SCAN's. The spectrum is of independent electrons on a finer mesh, with the empty bands raised by HSE06's shift. Tauc's line is fitted where α is 30,000 to 200,000 per cm, and no gap is given where it ends well below the cells' lowest transitions. The index is at 633 nm, from ε∞ in a finite field, with that spectrum's dispersion.", "check_against_measurements": {"summary": "Against measurements on dense films and bulk glasses of oxides and oxynitrides, this method's mean error, and its root-mean-square error in a change, were: density 1% low and 5% (45 cases); Young's modulus 18% low and 21% (29 cases); index 1% high and 3% (34 cases); dielectric constant κ 3% low and 37% (76 cases); Tauc gap 13% low and 23% (31 cases, and 1 with no value). Over amorphous materials of all sorts, they were 1% high and 2% for 50 bond lengths, and 1% high and 13% for 53 coordination numbers. No formation energy or thermal conductivity was compared.", "properties": {"density": {"bar": "met", "least_change_taken_as_resolved": "12%"}, "Young's modulus": {"bar": "missed, with an error in a change of 21% (23% among films), against a bar of 11% and 64% for predicting no change", "least_change_taken_as_resolved": "26%"}, "refractive index": {"bar": "missed, with an error in a change of 4.1% among films, against a bar of 3.5% and 19% for predicting no change", "least_change_taken_as_resolved": "7%"}, "dielectric constant κ": {"bar": "missed, with an error in a change of 37% (45% among films), against a bar of 15% and 90% for predicting no change", "least_change_taken_as_resolved": "57%"}, "Tauc gap": {"bar": "missed, with an error in a change of 23%, against a bar of 9% and 39% for predicting no change", "least_change_taken_as_resolved": "26%"}, "mean bond length": {"bar": "missed, with an error in a change of 2.7% among films, against a bar of 2% and 22% for predicting no change", "least_change_taken_as_resolved": "4%"}, "mean coordination number": {"bar": "missed, with an error in a change of 13% (15% among films), against a bar of 10% and 69% for predicting no change", "least_change_taken_as_resolved": "17%"}}}, "atoms_in_the_cell": {"Ge": 7, "O": 69, "Ta": 22}, "density_g_per_cm3": 6.708, "youngs_modulus_gpa": 90.745, "mean_coordination": 5.241, "mean_bond_length_angstrom": 1.91, "formation_energy_ev_per_atom": -2.736, "static_dielectric_constant": 14.359, "refractive_index": 2.006, "tauc_gap_ev": 4.711, "bulk_modulus_gpa": 68.817, "shear_modulus_gpa": 35.441, "electronic_dielectric_constant": 3.873, "hse06_gap_between_levels_at_gamma_ev": 4.706, "failures": [], "structure_from_the_learned_potential": {"cubic_cell_side_angstrom": 11.226, "positions_angstrom": {"Ge": [[5.715, 1.339, 6.482], [10.745, 9.352, 8.353], [10.703, 1.401, 9.518], [8.628, 2.72, 2.475], [1.867, 9.165, 2.642], [6.851, 5.291, 1.697], [5.423, 8.014, 2.465]], "O": [[6.961, 8.848, 2.296], [7.889, 1.349, 3.31], [7.179, 7.131, 8.995], [8.392, 6.939, 4.062], [3.823, 1.136, 9.315], [10.433, 3.137, 9.899], [7.697, 6.006, 6.629], [6.296, 8.844, 7.372], [2.243, 6.397, 7.416], [9.442, 5.917, 9.976], [8.205, 2.699, 0.791], [0.222, 10.742, 9.184], [11.183, 8.034, 9.429], [3.366, 2.123, 2.341], [10.926, 5.609, 7.255], [9.738, 8.018, 0.549], [2.85, 10.561, 2.282], [7.23, 0.078, 1.003], [10.839, 7.283, 2.928], [10.069, 1.311, 7.87], [5.823, 3.854, 1.787], [10.241, 1.465, 5.165], [3.865, 4.467, 9.129], [0.911, 9.185, 1.126], [3.984, 3.132, 0.089], [4.608, 8.214, 0.882], [1.235, 1.596, 9.818], [9.066, 9.809, 3.007], [5.391, 0.175, 2.889], [7.338, 0.133, 9.252], [5.044, 5.328, 6.968], [7.471, 1.618, 6.388], [5.691, 7.481, 5.603], [2.326, 7.263, 10.505], [2.107, 0.053, 7.23], [0.44, 6.107, 0.864], [4.416, 7.157, 9.021], [3.564, 10.726, 5.014], [6.425, 2.446, 10.076], [1.224, 9.513, 4.235], [5.113, 2.707, 7.447], [9.556, 0.734, 10.654], [1.743, 1.341, 4.116], [4.806, 1.971, 5.055], [4.604, 8.797, 3.767], [5.385, 9.574, 9.732], [2.401, 7.525, 2.601], [9.026, 9.377, 8.187], [1.274, 6.229, 4.662], [3.915, 4.237, 3.928], [10.319, 2.406, 2.65], [6.732, 10.193, 4.725], [5.305, 10.969, 6.879], [8.087, 4.413, 2.855], [5.718, 6.3, 2.648], [7.699, 8.86, 10.672], [8.2, 6.559, 1.506], [1.053, 5.011, 9.395], [3.388, 8.725, 6.455], [2.714, 9.839, 10.016], [2.789, 4.09, 6.342], [6.692, 5.695, 11.161], [9.15, 3.772, 7.767], [0.461, 9.158, 6.896], [0.405, 3.529, 5.764], [2.772, 5.221, 1.64], [9.083, 3.857, 5.186], [6.299, 4.412, 4.931], [0.879, 4.159, 3.191]], "Ta": [[0.344, 7.775, 0.04], [9.2, 2.31, 6.509], [1.236, 5.935, 2.652], [3.67, 0.596, 3.415], [4.655, 2.803, 9.651], [4.053, 8.494, 10.351], [7.309, 10.777, 2.987], [7.23, 9.539, 8.958], [2.683, 5.908, 9.123], [2.216, 0.169, 9.084], [0.32, 2.492, 4.142], [5.214, 9.359, 5.605], [4.535, 3.895, 5.697], [8.069, 6.984, 10.738], [6.127, 6.794, 7.343], [3.971, 3.842, 2.015], [2.011, 9.805, 5.953], [7.922, 5.248, 4.894], [7.743, 1.203, 10.901], [10.374, 4.708, 8.899], [9.142, 7.936, 2.622], [1.219, 5.233, 6.185]]}}, "structure_relaxed_by_dft": {"cubic_cell_side_angstrom": 11.146, "positions_angstrom": {"Ge": [[5.734, 1.311, 6.424], [10.656, 9.261, 8.293], [10.665, 1.352, 9.46], [8.693, 2.766, 2.451], [1.848, 9.212, 2.582], [6.783, 5.218, 1.642], [5.395, 7.935, 2.438]], "O": [[6.94, 8.787, 2.28], [7.944, 1.384, 3.258], [7.117, 7.133, 8.912], [8.275, 6.883, 4.033], [3.86, 1.093, 9.285], [10.345, 3.092, 9.769], [7.642, 5.901, 6.607], [6.266, 8.751, 7.264], [2.132, 6.255, 7.244], [9.337, 5.834, 9.897], [8.266, 2.737, 0.764], [0.25, 10.632, 9.142], [11.003, 7.914, 9.368], [3.299, 2.118, 2.287], [10.794, 5.527, 7.072], [9.654, 7.963, 0.593], [2.878, 10.564, 2.257], [7.183, 0.122, 0.988], [10.718, 7.229, 3.016], [10.011, 1.22, 7.816], [5.794, 3.76, 1.746], [10.142, 1.255, 5.044], [3.737, 4.358, 8.907], [0.863, 9.189, 1.096], [3.918, 3.232, 0.03], [4.593, 8.146, 0.855], [1.274, 1.596, 9.734], [9.034, 9.786, 2.983], [5.396, 0.239, 2.871], [7.289, 0.196, 9.165], [4.916, 5.314, 6.836], [7.468, 1.608, 6.296], [5.721, 7.396, 5.485], [2.285, 7.198, 10.385], [2.114, 0.011, 7.151], [0.419, 6.104, 0.963], [4.366, 7.06, 8.898], [3.574, 10.601, 4.984], [6.408, 2.513, 10.021], [1.199, 9.505, 4.18], [5.101, 2.681, 7.381], [9.528, 0.692, 10.617], [1.822, 1.383, 4.216], [4.76, 1.9, 5.004], [4.564, 8.732, 3.719], [5.326, 9.504, 9.607], [2.37, 7.545, 2.5], [8.949, 9.353, 8.058], [1.464, 6.54, 4.751], [3.943, 4.204, 3.878], [10.413, 2.599, 2.67], [6.704, 10.159, 4.689], [5.306, 10.873, 6.876], [8.044, 4.413, 2.816], [5.601, 6.201, 2.581], [7.681, 8.866, 10.566], [8.086, 6.528, 1.478], [0.974, 5.011, 9.314], [3.424, 8.616, 6.451], [2.683, 9.744, 9.964], [2.655, 3.958, 6.172], [6.601, 5.678, 11.035], [8.986, 3.709, 7.689], [0.476, 9.026, 6.859], [0.203, 3.198, 6.105], [2.527, 5.064, 1.822], [9.098, 3.783, 5.052], [6.299, 4.262, 4.934], [0.78, 4.383, 3.947]], "Ta": [[0.373, 7.702, 0.053], [9.231, 2.264, 6.452], [1.2, 6.054, 2.848], [3.69, 0.656, 3.457], [4.638, 2.788, 9.53], [4.018, 8.397, 10.248], [7.296, 10.757, 2.958], [7.169, 9.513, 8.86], [2.62, 5.846, 8.942], [2.232, 0.15, 9.006], [0.303, 2.412, 4.31], [5.199, 9.277, 5.553], [4.475, 3.849, 5.642], [8.013, 6.962, 10.651], [6.073, 6.737, 7.259], [3.917, 3.811, 1.951], [2.015, 9.657, 5.908], [7.886, 5.163, 4.851], [7.725, 1.245, 10.813], [10.26, 4.668, 8.766], [9.018, 7.915, 2.6], [1.116, 5.094, 5.942]]}}, "run_times": ["melt and quench on the learned potential PET-MAD-S 1.6 (with VASP's single points, to correct its pressure), 6 runs (98 to 102 atoms): 7,724 to 9,887 s each on 4 vCPUs (AMD EPYC, Intel Xeon).", "r²SCAN+rVV10 relaxation in VASP, 6 runs (98 to 102 atoms): 776 to 4,924 s each on 16 vCPUs (AMD EPYC, Intel Xeon).", "r²SCAN response to a field in VASP, 4 runs (98 to 102 atoms): 1,460 to 3,845 s each on 16 vCPUs (AMD EPYC, Intel Xeon).", "r²SCAN+rVV10 force constants in VASP, 4 runs (98 to 102 atoms): 1,267 to 1,437 s each on 16 vCPUs (AMD EPYC).", "r²SCAN+rVV10 elastic constants in VASP, 5 runs (98 to 102 atoms): 1,728 to 2,429 s each on 16 vCPUs (AMD EPYC, Intel Xeon).", "HSE06 levels in VASP, 4 runs (98 to 102 atoms): 267 to 351 s each on 16 vCPUs (AMD EPYC, Intel Xeon).", "r²SCAN optical spectrum in VASP, 4 runs (98 to 102 atoms): 983 to 1,313 s each on 16 vCPUs (AMD EPYC, Intel Xeon).", "r²SCAN+rVV10 elastic constants in VASP, with no result: 1,913 s on 16 vCPUs (Intel Xeon)."]}